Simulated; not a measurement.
{"property": "formation energy and charge levels of a defect in a 2D semiconductor or insulator", "host": "monolayer GaSe (GaSe type)", "formula": "GaSe", "defect": "Mo on a site of Ga", "symbol": "Mo_Ga", "series": ["Atoms on a site of Ga, in monolayer GaSe, with what is put in changing", "Monolayers with Mo on the site of a cation, with the host changing"], "method": "Plane-wave PAW DFT in our DFT code, on a free-standing monolayer that repeats only in its plane, with no symmetry and no vibrations. r²SCAN+rVV10 made 98 rough relaxations in a cell of 48 sites at one k-point, from different sites, remade bonds, random moves and net spins, and from the lowest neutral shapes among 120 relaxations in a learned potential. The search had no starts from the learned potential PET-MAD. In 3,051 other cases its starts gave a neutral form over 0.1 eV (4% of a typical gap) below the other first starts' in 1.0%, and such a form of another defect in 2.4%. That test covered only neutral states. r²SCAN+rVV10 relaxed the lowest few at each charge in the main cell of 144 sites at Γ, and HSE06, which has no dispersion here, relaxed the lowest few of those, and each charge's shape at the next. r²SCAN+rVV10 also tried HSE06's lowest. rev-vdW-DF2 relaxed only r²SCAN+rVV10's lowest, or failing that HSE06's. Each of these three functionals has its own lattice, which is held. Forces were brought under 0.025 eV/Å. The charges from −2 to +2 were tried. The screened hybrid is a single point on HSE06's structure. It is r²SCAN with a share of exact exchange that follows the sheet's calculated screening, from 13% at short range to 100% at long range. Spin–orbit coupling is only in the values that name it, which are single points with any moment along the normal. Each listed charge's lowest state in the main cell was tested by our DFT code's search for lower electronic states. A charged cell is corrected to a lone defect by our own form of the dielectric-slab correction (after Komsa and others, Phys. Rev. X 4, 031044), with r²SCAN+rVV10's static polarisabilities and the far atoms' potentials.", "lab_check_and_known_error": "This kind missed its lab check for levels, sites and ionisation energies, and passed it for the type of doping. The levels were measured by tunnelling in Mo and W dichalcogenides on substrates, while these sheets are free, and are themselves uncertain by 0.1 to 0.35 eV. With spin–orbit shifts added, HSE06's one-electron levels missed 21 measured depths by 0.30 eV on average (14% of the gap, against a mark of 10%), mostly by being shallower, and ordered 87% of clearly different pairs rightly. Its charge transition levels missed 12 by 0.29 eV (15%), the screened hybrid's by 0.27 (14%), and both ordered only 55% rightly. HSE06 had the measured type of doping in 24 of 26 cases, and the site, shape or spin in 10 of 14, some of them measured on thicker crystals, and two hosts' ionisation energies missed by 3% on average. Before doubtful measurements were set aside those were 25 of 29, 10 of 15 and, for three hosts, 6%. No formation energy was checked against a measurement. In r²SCAN+rVV10, and mostly in Mo and W dichalcogenides, a cell about twice as large moved formation energies and levels by 0.02 eV on average (under 1% of the mean energy or gap), though a shallow carrier's can move by 0.2. In that functional VASP repeated 49 formation energies to 0.02 eV on average (0.7% of their mean size), and 99 levels to under 0.01 eV (0.3% of the gap). In 59 cases from across this kind, a search with three times the starts found an HSE06 state that was over 0.1 eV lower (4% of a typical gap) at 10 of 195 charges, by up to 0.85 eV, though at none in a Mo or W dichalcogenide.", "definitions": "A defect counts as named while its guests stay near their sites and no other atom leaves its own by most of a bond. Other defects of the same atoms, such as swaps, weren't searched in full. Charge transition levels are thermodynamic, between the lowest shapes and spins found at each charge, and include the weakly screened energy of charging a sheet in vacuum. Of the band gaps, only the screened hybrid's and G₀W₀'s have that energy too, so a level just beyond another method's edge (a negative depth) can be inside a free sheet's gap. The screened hybrid's depths can be a few tenths of an eV too large, as its gap is mostly wider than G₀W₀'s and lacks spin–orbit coupling. A substrate or a dielectric would narrow the gap, and make donors and acceptors shallower. A carrier spreads over the cell if its mean weight on the outer half of the atoms is over 60% of that on all. A charge that is only such a carrier isn't counted, and a method that doesn't hold a charge has no value for its levels. A defect that is positive at mid-gap acts as a donor, and one that is negative as an acceptor, while a neutral one may still be a deep trap. There two charges are given where a level lies within 0.1 eV, and a neutral defect's spread carrier counts as given up. The screening length is 2π times the in-plane polarisability. One-electron levels are Kohn–Sham eigenvalues above that method's valence band, aligned by the far atoms with no charge correction. They're among the ten bands on either side of the last filled one, less those that spread over the cell. Without spin or spin–orbit coupling each holds two electrons. HSE06's solid reservoirs have r²SCAN+rVV10's cells, which are scaled to its own minimum unless they hold layers, chains or molecules. In a limit that is rich in one of the host's elements, the monolayer sets the other's, and no further compound is considered. A method in which the monolayer is unstable against its elements has no such limits. Heights count from the bent sheet, and nearest atoms are in Å from the defect's middle, with z along the normal. Moments are Hirshfeld's. A small v is a vacancy.", "notes": ["Mo_Ga(-2) is counted, in r²SCAN+rVV10 and the runs that start from it, with a net spin of 3 μB and another shape. There: One Se lies 0.98 Å outwards and 0.59 Å sideways from a site of Se, with 1 Ga at 2.43 Å and 1 Mo at 2.46 Å. From it, that site's other neighbours are 1 Ga at 3.25 Å. One Mo lies 0.47 Å outwards and 0.71 Å sideways from a site of Ga, with 3 Se at 2.46, 2.54 and 2.72 Å and 3 Ga at 2.62, 2.65 and 3.13 Å. Those two sites are 2.46 Å apart.", "At the charge +2, HSE06 didn't hold a further hole at the defect."], "host_values": {"lattice_constants_Å": {"HSE06": [3.776], "r²SCAN+rVV10": [3.751], "rev-vdW-DF2": [3.793]}, "bonds_in_HSE06_Å": {"Ga–Ga": [2.46], "Ga–Se": [2.47]}, "band_gap_eV": {"HSE06": 2.85, "screened hybrid": 3.74, "r²SCAN+rVV10": 2.59, "rev-vdW-DF2": 1.86, "r²SCAN+rVV10 with spin–orbit coupling": 2.57, "G₀W₀ from r²SCAN, on HSE06's structure": 3.68}, "valence_band_from_the_vacuum_eV": {"HSE06": -6.31, "screened hybrid": -6.79, "r²SCAN+rVV10": -6.08, "rev-vdW-DF2": -6.02, "r²SCAN+rVV10 with spin–orbit coupling": -6.06}, "static_screening_length_in_r²SCAN+rVV10_Å": 37.5, "carriers_trapped_by_the_perfect_sheet": {"about": "In the same cells and methods, the sheet with no defect was searched for a pair of holes or of electrons that traps itself, from joined atoms and broken bonds, and in HSE06 for a single carrier, from a few distortions. A positive depth means that they are lower trapped than in the band, and a negative one that the state is metastable. No barrier to trapping was calculated, and none of this was checked against a measurement.", "states": [{"carriers": "two electrons", "structure_in_HSE06": "One Ga lies 0.44 Å inwards and 0.91 Å sideways from a site of Ga, with 2 Ga at 2.42 and 2.65 Å and 2 Se at 2.49 Å. From it, that site's other neighbours are 1 Se at 3.48 Å. One Ga lies 0.45 Å inwards and 0.92 Å sideways from a site of Ga, with 2 Ga at 2.42 and 2.65 Å and 2 Se at 2.48 and 2.50 Å. From it, that site's other neighbours are 1 Se at 3.50 Å. Those two sites are 4.51 Å apart.", "transition": "(0/-2)", "below_the_conduction_band_eV": {"HSE06": -0.55, "screened hybrid": -0.11, "r²SCAN+rVV10": -0.57}}, {"carriers": "a hole", "structure_in_HSE06": "No bond is made or broken. The largest moment is 0.08 μB, on Se.", "transition": "(+1/0)", "above_the_valence_band_eV": {"HSE06": -0.27, "screened hybrid": 0.17}}, {"carriers": "two holes", "structure_in_HSE06": "Of the host's atoms, these have drawn apart: Ga–Ga from 2.46 to 4.26 Å.", "transition": "(+2/0)", "above_the_valence_band_eV": {"HSE06": -0.57, "screened hybrid": -0.21, "r²SCAN+rVV10": -0.91}}]}, "formation_energy_eV_per_formula_unit": {"HSE06": -1.42, "r²SCAN+rVV10": -1.26, "rev-vdW-DF2": -1.06}}, "formation_energy_when_neutral_eV": {"from bcc Mo and solid Ga (Cmce)": {"HSE06": 2.9, "r²SCAN+rVV10": 3.06, "rev-vdW-DF2": 3.29}, "on the two limits": "They are lower bounds, since a guest's own compounds with the host's elements may form first, which can raise them by several eV.", "Ga-rich, with Mo from bcc Mo": {"HSE06": 2.9, "r²SCAN+rVV10": 3.06, "rev-vdW-DF2": 3.29}, "Se-rich, with Mo from bcc Mo": {"HSE06": 1.48, "r²SCAN+rVV10": 1.8, "rev-vdW-DF2": 2.23}}, "charge_with_the_Fermi_level_at_mid_gap": {"HSE06": "0", "screened hybrid": "0", "r²SCAN+rVV10": "0", "rev-vdW-DF2": "0"}, "charges_stable_within_the_gap": {"HSE06": [1, 0, -1], "screened hybrid": [1, 0, -1]}, "charge_transition_levels": [{"transition": "(+1/0)", "from_the_vacuum_eV": {"HSE06": -5.5, "screened hybrid": -5.57, "r²SCAN+rVV10": -5.37, "rev-vdW-DF2": -5.29, "r²SCAN+rVV10 with spin–orbit coupling": -5.37}, "above_the_valence_band_eV": {"HSE06": 0.81, "screened hybrid": 1.22, "r²SCAN+rVV10": 0.71, "rev-vdW-DF2": 0.72, "r²SCAN+rVV10 with spin–orbit coupling": 0.69}, "below_the_conduction_band_eV": {"HSE06": 2.04, "screened hybrid": 2.51, "r²SCAN+rVV10": 1.88, "rev-vdW-DF2": 1.14, "r²SCAN+rVV10 with spin–orbit coupling": 1.88}}, {"transition": "(0/-1)", "from_the_vacuum_eV": {"HSE06": -4.31, "screened hybrid": -4.34, "r²SCAN+rVV10": -4.19, "rev-vdW-DF2": -4.21, "r²SCAN+rVV10 with spin–orbit coupling": -4.19}, "above_the_valence_band_eV": {"HSE06": 2.0, "screened hybrid": 2.45, "r²SCAN+rVV10": 1.89, "rev-vdW-DF2": 1.8, "r²SCAN+rVV10 with spin–orbit coupling": 1.87}, "below_the_conduction_band_eV": {"HSE06": 0.84, "screened hybrid": 1.29, "r²SCAN+rVV10": 0.7, "rev-vdW-DF2": 0.06, "r²SCAN+rVV10 with spin–orbit coupling": 0.7}}, {"transition": "(-1/-2)", "caution": "Some of these results are doubtful; see the notes after them.", "from_the_vacuum_eV": {"HSE06": -3.03, "screened hybrid": -3.0, "r²SCAN+rVV10": -3.06, "rev-vdW-DF2": -3.49, "r²SCAN+rVV10 with spin–orbit coupling": -3.07}, "above_the_valence_band_eV": {"HSE06": 3.29, "screened hybrid": 3.8, "r²SCAN+rVV10": 3.02, "rev-vdW-DF2": 2.52, "r²SCAN+rVV10 with spin–orbit coupling": 2.99}, "below_the_conduction_band_eV": {"HSE06": -0.44, "screened hybrid": -0.06, "r²SCAN+rVV10": -0.43, "rev-vdW-DF2": -0.66, "r²SCAN+rVV10 with spin–orbit coupling": -0.42}, "notes_on_the_results": {"caution": ["In HSE06 and the screened hybrid the perfect sheet's own level for trapped electrons is deeper than this one or within 0.2 eV of it, so in this step the defect holds them little better, if at all. At the charge -2, r²SCAN+rVV10 has another shape or spin than HSE06, and rev-vdW-DF2 starts from that. At the charge -2 the same atoms were 0.2 eV lower as another defect, in r²SCAN+rVV10's rough search, which isn't counted."]}}], "agreement_of_the_methods": "HSE06, r²SCAN+rVV10 and rev-vdW-DF2 agree on the sign of the formation energy from the elements, and span 0.39 eV, or 12% of the largest. HSE06, screened hybrid, r²SCAN+rVV10 and rev-vdW-DF2 agree on its charge at mid-gap. From the vacuum, the 4 functionals' (+1/0) levels span 0.28 eV, or 10% of HSE06's gap. From the vacuum, the 4 functionals' (0/-1) levels span 0.15 eV, or 5% of HSE06's gap. From the vacuum, the 4 functionals' (-1/-2) levels span 0.49 eV, or 17% of HSE06's gap.", "states": [{"charge": 1, "method": "HSE06", "net_spin_μB": 2, "structure": "One Mo lies 0.29 Å outwards from a site of Ga, with 3 Se at 2.42 Å and 1 Ga at 2.64 Å.", "largest_moments_μB": ["Mo 1.72"], "Bader_charges_e": ["Mo +0.99"], "one_electron_levels_in_the_gap_eV": {"HSE06": ["1.65 (×2): up, empty, 45% on Mo, 36% on Se, 19% on Ga", "2.18: up, empty, 39% on Se, 34% on Mo, 27% on Ga", "1.97 (×2): down, empty, 55% on Mo, 24% on Se, 22% on Ga", "2.12 (×2): down, empty, 43% on Mo, 33% on Se, 24% on Ga", "2.57: down, empty, 38% on Se, 32% on Ga, 30% on Mo"], "r²SCAN+rVV10 with spin–orbit coupling": ["1.20 (×2): empty", "1.44 (×2): empty", "1.62 (×2): empty", "1.80: empty", "2.11: empty"]}, "charge_correction_eV": 0.73, "nearest_atoms": ["Mo 0.00 0.00 1.53", "Ga 0.00 0.00 -1.11", "Se 1.95 -1.13 2.38", "Se 0.00 2.26 2.39", "Se -1.95 -1.13 2.39"]}, {"charge": 0, "method": "HSE06", "net_spin_μB": 3, "structure": "One Mo lies 0.38 Å outwards and 0.21 Å sideways from a site of Ga, with 3 Se at 2.48 (×2) and 2.50 Å and 1 Ga at 2.61 Å.", "largest_moments_μB": ["Mo 2.45", "Se 0.08", "Se 0.07", "Se 0.06"], "Bader_charges_e": ["Mo +0.91"], "one_electron_levels_in_the_gap_eV": {"HSE06": ["0.01: up, filled, 61% on Se, 33% on Ga, 5% on Mo", "0.70: up, filled, 43% on Mo, 42% on Se, 15% on Ga", "2.05: up, empty, 45% on Mo, 35% on Se, 20% on Ga", "2.49: up, empty, 37% on Se, 36% on Mo, 26% on Ga", "2.57: down, empty, 43% on Mo, 31% on Ga, 25% on Se", "2.65: down, empty, 36% on Mo, 32% on Ga, 32% on Se", "2.74 (×2): down, empty, 34% on Mo, 34% on Se, 33% on Ga"], "r²SCAN+rVV10 with spin–orbit coupling": ["0.06 (×2): filled", "0.89: filled", "1.62: empty", "1.99: empty", "2.11 (×2): empty", "2.24 (×2): empty", "2.52: empty"]}, "nearest_atoms": ["Mo 0.00 0.00 1.67", "Ga -0.18 0.10 -0.92", "Se -0.26 2.36 2.38", "Se -2.17 -0.97 2.38", "Se 2.00 -1.17 2.60", "Ga 3.67 0.09 1.26", "Ga 1.75 -3.24 1.26", "Ga -2.07 -3.19 1.26", "Ga 1.72 3.38 1.26"], "next_states_found": [{"higher_by_eV": {"HSE06": 0.2}, "net_spin_μB": 3, "structure": "One Mo lies 0.35 Å inwards and 0.34 Å sideways from a site of Ga, with 1 Ga at 2.55 Å and 4 Se at 2.56 (×2), 2.60 and 2.76 Å. The sheet bends by 0.3 Å across the cell."}]}, {"charge": -1, "method": "HSE06", "net_spin_μB": 4, "structure": "One Mo lies 0.33 Å outwards from a site of Ga, with 3 Se at 2.57 Å and 1 Ga at 2.58 Å.", "largest_moments_μB": ["Mo 3.12", "Se 0.10", "Se 0.10", "Se 0.10", "Ga 0.09"], "Bader_charges_e": ["Mo +0.75"], "one_electron_levels_in_the_gap_eV": {"HSE06": ["0.04 (×2): up, filled, 62% on Se, 35% on Ga", "0.20 (×2): up, filled, 42% on Mo, 38% on Se, 20% on Ga", "1.27 (×2): up, filled, 48% on Mo, 36% on Se, 16% on Ga", "2.70: up, empty, 37% on Se, 36% on Mo, 27% on Ga", "0.06 (×2): down, filled, 64% on Se, 36% on Ga"], "r²SCAN+rVV10 with spin–orbit coupling": ["0.04 (×4): filled", "0.41 (×2): filled", "1.42 (×2): filled", "2.24: empty"]}, "charge_correction_eV": 0.72, "nearest_atoms": ["Mo 0.00 0.00 1.66", "Ga 0.01 0.00 -0.92", "Se 2.08 -1.21 2.53", "Se -0.01 2.41 2.55", "Se -2.09 -1.20 2.55", "Ga 1.87 3.28 1.29", "Ga -1.91 -3.27 1.30", "Ga -3.79 -0.01 1.30", "Ga 3.78 -0.02 1.29", "Ga -1.89 3.29 1.29", "Ga 1.90 -3.28 1.29"], "next_states_found": [{"higher_by_eV": {"HSE06": 0.19}, "net_spin_μB": 4, "structure": "One Mo lies 0.41 Å inwards and 0.38 Å sideways from a site of Ga, with 1 Ga at 2.54 Å and 4 Se at 2.63, 2.69 (×2) and 2.77 Å. The sheet bends by 0.3 Å across the cell."}]}, {"charge": -2, "method": "HSE06", "net_spin_μB": 5, "structure": "One Mo lies 0.13 Å outwards from a site of Ga, with 1 Ga at 2.57 Å and 3 Se at 2.65 Å.", "largest_moments_μB": ["Mo 3.62", "Ga 0.17", "Se 0.12", "Se 0.12", "Se 0.12", "Ga 0.06", "Ga 0.06"], "Bader_charges_e": ["Mo +0.57"], "one_electron_levels_in_the_gap_eV": {"HSE06": ["0.01: up, filled, 64% on Se, 36% on Ga", "0.10 (×2): up, filled, 64% on Se, 36% on Ga", "0.55 (×2): up, filled, 68% on Mo, 21% on Se, 11% on Ga", "1.58 (×2): up, filled, 45% on Mo, 33% on Se, 22% on Ga", "1.73: up, filled, 43% on Mo, 36% on Se, 21% on Ga", "0.02: down, filled, 64% on Se, 35% on Ga", "0.12 (×2): down, filled, 64% on Se, 36% on Ga", "0.42: down, filled, 45% on Se, 38% on Ga, 17% on Mo"], "r²SCAN+rVV10 with spin–orbit coupling": ["0.11: filled", "0.15: filled", "0.20: filled", "0.23: filled", "0.40: filled", "0.55: filled", "0.79: filled", "1.09: filled", "1.21: filled", "1.43: filled", "2.36: empty", "2.47: empty"]}, "charge_correction_eV": 2.93, "nearest_atoms": ["Mo 0.00 0.00 1.39", "Ga 0.00 0.00 -1.18", "Se 0.00 2.33 2.66", "Se 2.02 -1.17 2.66", "Se -2.02 -1.17 2.66", "Ga -1.78 3.18 1.27", "Ga 1.87 -3.13 1.27", "Ga 3.65 -0.05 1.27", "Ga 1.78 3.18 1.27", "Ga -1.87 -3.13 1.27", "Ga -3.64 -0.05 1.27"], "next_states_found": [{"higher_by_eV": {"HSE06": 0.11}, "net_spin_μB": 3, "structure": "One Se lies 0.95 Å outwards and 0.60 Å sideways from a site of Se, with 1 Ga at 2.43 Å and 1 Mo at 2.46 Å. From it, that site's other neighbours are 1 Ga at 3.23 Å. One Mo lies 0.47 Å outwards and 0.69 Å sideways from a site of Ga, with 3 Se at 2.46, 2.55 and 2.72 Å and 3 Ga at 2.64, 2.66 and 3.21 Å. Those two sites are 2.46 Å apart."}, {"higher_by_eV": {"HSE06": 0.5}, "net_spin_μB": 3, "structure": "One Mo lies 0.25 Å outwards and 0.21 Å sideways from a site of Ga, with 1 Ga at 2.55 Å and 3 Se at 2.57 and 2.60 (×2) Å."}]}], "lowest_neutral_shapes_of_the_search": [{"method": "r²SCAN+rVV10, roughly, in the small cell", "above_the_lowest_eV": 0.0, "net_spin_μB": 3, "structure": "One Mo lies 0.34 Å outwards and 0.22 Å sideways from a site of Ga, with 3 Se at 2.48 (×2) and 2.49 Å and 1 Ga at 2.58 Å."}, {"method": "r²SCAN+rVV10, roughly, in the small cell", "above_the_lowest_eV": 0.25, "net_spin_μB": 3, "structure": "One Mo lies 0.35 Å inwards and 0.35 Å sideways from a site of Ga, with 1 Ga at 2.53 Å and 4 Se at 2.55 (×2), 2.60 and 2.79 Å. The sheet bends by 0.2 Å across the cell."}, {"method": "r²SCAN+rVV10, roughly, in the small cell", "above_the_lowest_eV": 0.35, "net_spin_μB": 3, "structure": "One Ga lies 1.22 Å inwards and 1.06 Å sideways from a site of Ga, with 2 Se at 2.42 Å and 1 Mo at 2.42 Å. From it, that site's other neighbours are 2 Se at 3.42 Å. One Mo lies 1.22 Å inwards and 1.36 Å sideways from a site of Ga, with 5 Ga at 2.42 and 3.03 (×4) Å and 4 Se at 2.67 Å. A site of Ga is empty, and around it Se–Se is 3.43 and 3.77 (×2) Å, against 3.75 Å in the perfect sheet. Those two sites are 2.44 Å apart, one above the other."}, {"method": "r²SCAN+rVV10, roughly, in the small cell", "above_the_lowest_eV": 1.15, "net_spin_μB": 5, "structure": "One Mo lies 0.49 Å inwards and 0.44 Å sideways from a site of Ga, with 4 Se at 2.60, 2.69 (×2) and 2.82 Å and 1 Ga at 2.66 Å."}], "run_times": ["r²SCAN+rVV10 single point in our DFT code (48 atoms): 17 s on 4 vCPUs (AMD EPYC).", "r²SCAN+rVV10 rough relaxations of the search, up to eight in turn, in our DFT code, 21 runs (48 atoms): 110 to 2,136 s each on 4 vCPUs (AMD EPYC 9755).", "relaxations with a learned potential, and not DFT (48 atoms): 4 s on one shared H100.", "r²SCAN+rVV10 single point in our DFT code, 6 runs (144 atoms): 64 to 700 s each on 16 vCPUs (AMD EPYC, AMD EPYC 9755, Intel Xeon 6975P-C).", "r²SCAN+rVV10 relaxation in our DFT code, 15 runs (144 atoms): 383 to 1,283 s each on 16 vCPUs (AMD EPYC 9755, Intel Xeon 6975P-C).", "HSE06 single point in our DFT code (144 atoms): 14 s on one H200.", "HSE06 relaxation in our DFT code, 15 runs (144 atoms): 20 to 41 s each on one H100.", "HSE06 search for a lower electronic state in our DFT code, 4 runs (144 atoms): 45 to 65 s each on one H100.", "r²SCAN+rVV10 search for a lower electronic state in our DFT code, 5 runs (144 atoms): 618 to 715 s each on 16 vCPUs (AMD EPYC 9755).", "screened hybrid single point in our DFT code (144 atoms): 48 s on one H200.", "screened hybrid single point with a search for a lower electronic state in our DFT code, 4 runs (144 atoms): 156 to 205 s each on one H100.", "rev-vdW-DF2 single point in our DFT code (144 atoms): 47 s on 16 vCPUs (AMD EPYC).", "rev-vdW-DF2 relaxation with a search for a lower electronic state in our DFT code, 4 runs (144 atoms): 567 to 774 s each on 16 vCPUs (AMD EPYC 9755).", "r²SCAN+rVV10 spin–orbit single point in our DFT code (144 atoms): 16 s on one H200.", "r²SCAN+rVV10 spin–orbit single point with a search for a lower electronic state in our DFT code, 4 runs (144 atoms): 46 to 101 s each on one H100."]}